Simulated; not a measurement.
{"title": "Selective deposition: binding and first reactions of butanal on methylated amorphous SiO₂ (a model of SiOCH), with 2.8 Si–CH₃ and 1.4 OH per nm²", "notation": "A star marks what is bound to the surface. ·H marks a molecule or ligand that has taken up a hydrogen.", "series": [{"series": "Selective deposition: butanal on each surface", "what_changes": "the surface"}, {"series": "Selective deposition: each inhibitor on methylated amorphous SiO₂ (a model of SiOCH), with 2.8 Si–CH₃ and 1.4 OH per nm²", "what_changes": "the inhibitor"}], "method": {"slab": "The slab was cut from a glass that the learned potential PET-MAD-S 1.6 quenched from the melt, and that r²SCAN+rVV10 relaxed to zero stress. Its lower part is held, and the cut bonds there are capped with H or OH. That potential chose which silanols to condense, and CH₃ then took the place of four of the six OH that were left. One OH lies in the open, and the other is sheltered, on a Si that also bears a CH₃. r²SCAN+rVV10 relaxed that, and found none of a learned potential's annealed forms lower. For this record DFT relaxed all but the 34 held atoms of the slab's 109 (Si₂₉C₄H₂₀O₅₆), in a periodic cell of 12.05 by 12.04 Å at 91° (1.45 nm²) that is 32.5 Å high.", "dft": "Plane-wave PAW DFT, with a cutoff of 540 eV (around which the plane waves fade out), the Γ point alone, Gaussian smearing of 0.01 eV and a dipole correction. Each gas is one molecule in a box, at the same cutoff. Structures were converged on r²SCAN+rVV10's own forces, to 0.03 eV/Å unless a doubt says otherwise, by our optimiser, in which a learned potential only chooses the next point. Each energy is then a single point with a search for lower electronic states, magnetic ones included. The values in HSE06-D3(BJ), optB88-vdW, rev-vdW-DF2 and ωB97M-V are such single points on r²SCAN+rVV10's structures, and not those methods' own minima or saddles.", "search_for_poses": "Poses of the whole molecule were proposed by the learned potential PET-MAD-S 1.6.0 and another learned potential, from 240 starts and by brief heating. DFT relaxed 6 of the lowest. The bound state is the lowest that stayed whole, of those and of the reactions' own starts, and a lower one may exist.", "search_for_reactions": "The sorts of reaction were chosen by rule, from the molecule's groups and the face's sites. Each was searched with the potential PET-MAD (PET-MAD-S 1.6, learned from r²SCAN without spin), with D3(BJ) added, from many docked starts at a few sites of each kind and from the lowest poses, by climbing from half-made bonds and by driving them. A second search with a learned potential proposed further paths. DFT followed the likeliest paths of the likeliest sorts, going by their tops and by how firmly their products are held. A product is its own path's, and a lower one may lie at another site. A saddle has a negative curvature in DFT, and was followed down on both sides. No barrier was searched for between the gas, the bound state and a path's own start. A lower path, or another reaction altogether, may exist.", "warnings": "The optimiser's points go through the program's interface for dynamics, which can warn of a trajectory's energy whenever the search jumps to an unrelated structure. A real change of electronic state at a given structure shows against its single point, and is then listed as a doubt.", "states": "All of these are r²SCAN+rVV10's, unless a key names another method. An atom's number is its place in the cell, and a bonded neighbour is any atom within about 1.3 times the sum of the covalent radii, which at a saddle can be a mere contact. Energies count from the surface before the step, with any arriving gas far away. An imaginary wavenumber is from DFT's curvature along a direction that the optimiser's model gave, so its size is a lower limit. A slab's gap and edges are those of the whole thin slab at its k-points, surface states and underside included, so they aren't the material's own. Where a molecule has no bound empty level, its LUMO is a state of its box. The dipole is the whole cell's, and is positive where its positive end is on top. Lists of vibrations hold the other atoms still, and so can give a smaller imaginary one. Positions are those of the molecule and the atoms that hold it, with the vacuum along +z."}, "known_errors": ["This method's transition states missed our check against measurements: r²SCAN+rVV10 put 18 of 19, mostly of small molecules on silicon and metals, lower against the gas than experiments do, and was off by 0.38 eV on average (76% of their mean size, or 3.7 decades in a rate at 250 °C), and rev-vdW-DF2 by 0.30 eV (59%). A second check judged r²SCAN+rVV10's mean errors by pass marks that we fixed beforehand. Its measurements are mostly of small molecules, and its desorptions mostly of weakly bound ones, near 200 K. The 55 free-energy barriers to desorption from metals were 22% off, mostly too high, which passes, but is no better than guessing one value for all (rev-vdW-DF2 was 30% off, mostly too low, and misses). Without Au and Ag r²SCAN+rVV10's error is 32%, which would miss. The 31 on bare oxides and graphite were 18% off, which passes (rev-vdW-DF2 was 29% off, and misses). The 20 prefactors of desorption were 1.5 decades off, mostly too high, which only just passes, but is no better than guessing one value for all. The 16 free-energy barriers to a first reaction on metals were 26% off, mostly too low, which misses (rev-vdW-DF2 was 26% off, mostly too low, and misses). The 14 free-energy barriers to a layer's decomposition on metals were 51% off, mostly too high, which misses, and is no better than guessing one value for all (rev-vdW-DF2 was 50% off, and misses). The worst was four times too high, in a perfect layer that left its fragments no free site, and 3 more layers gave no value. The 10 chances that a precursor reacts at a collision were 4.2 decades off, too high in 8, which misses, and is no better than guessing one value for all (rev-vdW-DF2 was 4.0 decades off, too high in 8, and misses). About half of those references are our estimates from the dose that saturates a face, whereas the calculation is for its best site. The 12 chances that H₂ or CH₄ reacts at a collision with a metal were 1.6 decades off, too high in 12, which passes (rev-vdW-DF2 was 1.0 decades off, too high in 10, and passes). The 43 full layers' densities were 27% off, which misses. On metals the outcome was right for 42 of 43 molecules that react on heating, and 18 of 27 that leave whole, which misses. Another 5 of its slowest cases hadn't ended. No rate was checked for a precursor of Mo, Ru or Hf, on a native oxide, or for any precursor on a layer.", "In r²SCAN+rVV10, 39 bound states moved by 0.02 eV on average (1% of the binding), and by 0.2 eV at most. The tops of 34 fastest reactions moved by 0.11 eV (11% of the barrier): four were lower by 0.1 to 0.5 eV, and three were higher, the worst by 0.8 and 1.2 eV. Once a slower reaction's top fell by 0.5 eV, which made it the fastest. Both searches share their potentials and their rules for sites, so they can miss the same path.", "Outside the rates, energies are electronic ones, extrapolated to no smearing, with no zero-point, thermal or entropy terms and no spin–orbit coupling. They hold for this slab and coverage, and the slab's size wasn't varied for this case.", "The face is one ideal slab, without steps, defects or impurities other than any that its description names, and it carries one such molecule in each cell.", "These are calculated steps on ideal slabs, and no forecast of whether or where a film grows, even where the methods agree. A rule that we built on such steps called 22 of 50 published cases of selective deposition rightly (44%), where always saying “no selectivity” gets 25.", "The SiOCH slab may not be in its lowest form. "], "doubts": ["This is one patch of 1.5 nm² of one glass, whose sites differ from each other and from other patches'. It has strained small rings, and hollows about 5 Å deep. Its methyls are all on top, where a real low-k film also has them inside, and often pores."], "binding": {"value": {"quantity": "adsorption energy, which is negative where it binds. With its sign turned it's the barrier to desorption, if none lies in the way of adsorption", "eV": {"r²SCAN+rVV10": -0.84, "HSE06-D3(BJ)": -0.9, "optB88-vdW": -1.0, "rev-vdW-DF2": -0.8, "ωB97M-V": -0.87}, "agreement": "The slab's 5 methods with dispersion agree on the sign, and span 0.20 eV, or 24% of r²SCAN+rVV10's value."}, "relaxed_poses_above_the_lowest_in_r²SCAN+rVV10_eV": "0.00 (it reacted), 0.08 (it reacted), 0.09 (it reacted), 0.96, 0.98, 1.00. These are the relaxations' own energies, before any search for a lower magnetic state.", "held_by": "1 hydrogen bond between its O and the face's H", "shortest_distances_Å": {"its O to the face's H": 1.72}, "states": {"the surface alone": {"bonded_neighbours_Å": {"O77": "Si69 1.61, Si74 1.62", "H107": "O106 0.96"}, "bader_charges_e": {"O77": -1.68, "H107": 0.61}, "gap_eV": {"r²SCAN+rVV10": 6.29, "HSE06-D3(BJ)": 7.33}, "band_edges_from_the_vacuum_eV": {"r²SCAN+rVV10": {"highest_filled": -7.73, "lowest_empty": -1.43}, "HSE06-D3(BJ)": {"highest_filled": -8.57, "lowest_empty": -1.24}}, "dipole_e_Å": -0.13}, "the free molecule": {"bonded_neighbours_Å": {"O114": "C113 1.20", "H121": "C112 1.10"}, "bader_charges_e": {"O114": -1.17, "H121": 0.01}, "homo_lumo_gap_eV": {"r²SCAN+rVV10": 4.53, "HSE06-D3(BJ)": 5.95}}, "the bound molecule": {"bonded_neighbours_Å": {"O77": "Si69 1.61, Si74 1.63", "H107": "O106 0.98", "O114": "C113 1.21", "H121": "C112 1.10"}, "bader_charges_e": {"O77": -1.68, "H107": 0.66, "O114": -1.2, "H121": 0.07, "sum over the atoms from the gas": 0.03}, "gap_eV": {"r²SCAN+rVV10": 4.63, "HSE06-D3(BJ)": 6.06}, "dipole_e_Å": 0.0}}, "vibrations": {"method": "r²SCAN+rVV10, harmonic, with imaginary wavenumbers written as negative", "moving_atoms": "C4H9O", "zero_point_energy_less_the_reactants_eV": 0.05, "wavenumbers_per_cm": [3374, 3111, 3082, 3057, 3030, 3015, 3006, 2978, 2906, 1756, 1497, 1490, 1478, 1433, 1413, 1397, 1384, 1320, 1311, 1255, 1146, 1135, 1050, 989, 972, 945, 859, 790, 708, 662, 647, 350, 269, 219, 216, 135, 120, 95, 70, 63, 59, 22]}, "positions_Å": "Si69 18.19 -0.79 14.40; Si74 19.42 1.87 14.90; O77 18.25 0.74 14.93; O106 11.10 0.95 15.91; H107 11.98 0.57 16.07; C110 15.41 3.55 15.54; C111 14.53 2.35 15.85; C112 15.29 1.30 16.64; C113 14.57 0.02 16.89; O114 13.43 -0.23 16.55; H115 14.87 4.30 14.96; H116 16.28 3.25 14.95; H117 15.77 4.02 16.45; H118 13.63 2.66 16.40; H119 14.17 1.90 14.91; H120 15.60 1.68 17.62; H121 16.23 1.03 16.14; H122 15.15 -0.76 17.42"}, "reactions": [{"sort": "addition of the face's O–H across its C=O bond", "equation": "O–H* + butanal → O–(butanal·H)*", "reacting_bonds": {"where_the_path's_search_began": "at an OH bonded to one Si, with that group's own hydrogen", "bonds_to_form": ["H107–O114", "C113–O106"], "bonds_to_break": ["O106–H107"]}, "outcome": "One saddle was found on the path.", "clusters": "A value “on a cluster” is the slab's in ωB97M-V, plus the named method's less ωB97M-V's on C4H12O2Si, which is cut from each structure around the reacting atoms, with H on its 3 cut bonds. A gas is its own cluster. Those runs are the DFT code's, all-electron and scalar-relativistic, with the functionals in x2c-TZVPPall with added diffuse functions, and with no counterpoise correction. CCSD(T) is on restricted Hartree–Fock orbitals, with a frozen core and frozen natural orbitals, in x2c-TZVPPall, and MP2 adds the step to x2c-QZVPPall with diffuse functions, without extrapolating. Whatever the cluster leaves out, such as most of a molecule's binding by dispersion, stays the hybrid's. As a test of the cut, the change from r²SCAN+rVV10 to ωB97M-V in the barrier differs by 0.07 eV between cluster and slab, or 4% of that value.", "values": [{"quantity": "barrier, from the bound molecule to the highest saddle", "eV": {"r²SCAN+rVV10": 1.69, "HSE06-D3(BJ)": 1.81, "optB88-vdW": 1.61, "rev-vdW-DF2": 1.59, "ωB97M-V": 1.83}, "agreement": "The slab's 5 methods with dispersion span 0.24 eV, or 14% of r²SCAN+rVV10's value."}, {"quantity": "energy of the highest saddle, from the reactants apart", "eV": {"r²SCAN+rVV10": 0.85, "CCSD(T) on a cluster": 1.04, "HSE06-D3(BJ)": 0.91, "optB88-vdW": 0.6, "rev-vdW-DF2": 0.79, "ωB97M-V": 0.96}, "agreement": "The slab's 5 methods with dispersion agree on the sign, and span 0.36 eV, or 42% of r²SCAN+rVV10's value."}, {"quantity": "reaction energy with all the products on the surface, from the reactants apart", "eV": {"r²SCAN+rVV10": -0.83, "CCSD(T) on a cluster": -0.83, "HSE06-D3(BJ)": -0.9, "optB88-vdW": -0.87, "rev-vdW-DF2": -0.73, "ωB97M-V": -0.85}, "agreement": "The slab's 5 methods with dispersion agree on the sign, and span 0.17 eV, or 20% of r²SCAN+rVV10's value."}], "states": [{"state": "the path's start", "is": "a minimum", "energy_eV": -0.69, "lengths_Å": {"H107–O114": 1.75, "C113–O106": 3.02, "O106–H107": 0.98}, "bonded_neighbours_Å": {"O106": "H107 0.98, Si71 1.60", "H107": "O106 0.98", "C113": "H122 1.11, O114 1.21, C112 1.48", "O114": "C113 1.21"}, "bader_charges_e": {"O106": -1.49, "H107": 0.65, "C113": 1.03, "O114": -1.18, "sum over the atoms from the gas": 0.03}, "gap_eV": {"r²SCAN+rVV10": 4.62, "HSE06-D3(BJ)": 6.05}, "dipole_e_Å": -0.26}, {"state": "the saddle", "is": "a saddle", "energy_eV": 0.85, "lengths_Å": {"H107–O114": 1.01, "C113–O106": 2.22, "O106–H107": 1.73}, "angles_deg": {"O106–H107–O114": 117, "H107–O106–C113": 52}, "imaginary_wavenumber_per_cm": 365, "bonded_neighbours_Å": {"O106": "Si71 1.57", "H107": "O114 1.01", "C113": "H122 1.08, O114 1.29, C112 1.46", "O114": "H107 1.01, C113 1.29"}, "bader_charges_e": {"O106": -1.5, "H107": 0.66, "C113": 0.86, "O114": -1.19, "sum over the atoms from the gas": 0.08}, "gap_eV": {"r²SCAN+rVV10": 3.46, "HSE06-D3(BJ)": 4.61}, "dipole_e_Å": 0.08}, {"state": "the path's end", "is": "a minimum", "energy_eV": -0.83, "lengths_Å": {"H107–O114": 0.96, "C113–O106": 1.43, "O106–H107": 2.61}, "bonded_neighbours_Å": {"O106": "C113 1.43, Si71 1.61", "H107": "O114 0.96", "C113": "H122 1.10, O114 1.39, O106 1.43, C112 1.51", "O114": "H107 0.96, C113 1.39"}, "bader_charges_e": {"O106": -1.42, "H107": 0.57, "C113": 1.07, "O114": -1.14, "sum over the atoms from the gas": 0.02}, "gap_eV": {"r²SCAN+rVV10": 5.67, "HSE06-D3(BJ)": 6.78}, "dipole_e_Å": -0.32}], "vibrations_at_its_top": {"method": "r²SCAN+rVV10, harmonic, with imaginary wavenumbers written as negative", "moving_atoms": "C4H9O2", "zero_point_energy_less_the_reactants_eV": 0.07, "wavenumbers_per_cm": [3183, 3120, 3112, 3104, 3095, 3082, 3067, 3028, 3015, 1552, 1497, 1486, 1479, 1465, 1403, 1398, 1342, 1320, 1306, 1260, 1234, 1137, 1078, 1028, 997, 973, 899, 871, 806, 752, 673, 516, 440, 340, 295, 258, 253, 163, 130, 95, 91, 52, 46, 29, -361]}, "positions_Å": {"the saddle": "Si71 10.36 0.70 14.58; O106 11.18 0.84 15.91; H107 11.55 0.01 17.38; C110 15.38 2.93 15.40; C111 14.10 2.13 15.64; C112 14.38 0.89 16.53; C113 13.15 0.11 16.62; O114 12.50 0.08 17.73; H115 15.17 3.79 14.77; H116 16.13 2.32 14.91; H117 15.79 3.29 16.35; H118 13.33 2.74 16.13; H119 13.67 1.81 14.69; H120 14.69 1.21 17.53; H121 15.17 0.30 16.06; H122 12.86 -0.56 15.82", "the path's end": "Si71 10.32 0.67 14.50; O106 11.20 0.79 15.84; H107 11.56 -1.70 16.54; C110 14.98 2.86 16.48; C111 13.94 1.96 15.83; C112 13.40 0.90 16.79; C113 12.37 0.01 16.14; O114 12.05 -1.02 17.01; H115 15.35 3.61 15.77; H116 15.84 2.28 16.82; H117 14.57 3.39 17.34; H118 13.11 2.56 15.45; H119 14.39 1.46 14.96; H120 12.95 1.36 17.67; H121 14.22 0.26 17.13; H122 12.77 -0.39 15.20"}}, {"sort": "a reaction in which the face's Si–C bond parts", "equation": "butanal → C₄H₈O(CH₃)*, with what it took from the face in brackets", "reacting_bonds": {"where_the_path's_search_began": "as in a pose that reacted while it was relaxed", "bonds_to_form": ["O114–Si79", "C113–C90"], "bonds_to_break": ["Si79–C90"]}, "outcome": "One saddle was found on the path.", "values": [{"quantity": "barrier, from the bound molecule to the highest saddle", "eV": {"r²SCAN+rVV10": 2.65, "HSE06-D3(BJ)": 2.83, "optB88-vdW": 2.83, "rev-vdW-DF2": 2.66, "ωB97M-V": 2.83}, "agreement": "The slab's 5 methods with dispersion span 0.18 eV, or 7% of r²SCAN+rVV10's value."}, {"quantity": "energy of the highest saddle, from the reactants apart", "eV": {"r²SCAN+rVV10": 1.81, "HSE06-D3(BJ)": 1.93, "optB88-vdW": 1.82, "rev-vdW-DF2": 1.86, "ωB97M-V": 1.96}, "agreement": "The slab's 5 methods with dispersion agree on the sign, and span 0.15 eV, or 8% of r²SCAN+rVV10's value."}, {"quantity": "reaction energy with all the products on the surface, from the reactants apart", "eV": {"r²SCAN+rVV10": -1.7, "HSE06-D3(BJ)": -1.68, "optB88-vdW": -1.63, "rev-vdW-DF2": -1.52, "ωB97M-V": -1.72}, "agreement": "The slab's 5 methods with dispersion agree on the sign, and span 0.20 eV, or 12% of r²SCAN+rVV10's value."}], "notes": ["Where two minima follow each other on the path, the saddle between them wasn't located. They can differ in conformation or in bonding."], "states": [{"state": "the saddle", "is": "a saddle", "energy_eV": 1.81, "lengths_Å": {"O114–Si79": 1.82, "C113–C90": 2.0, "Si79–C90": 2.08}, "angles_deg": {"C90–Si79–O114": 82, "Si79–C90–C113": 72}, "imaginary_wavenumber_per_cm": 513, "bonded_neighbours_Å": {"Si79": "O70 1.64, O80 1.65, O68 1.75, O114 1.82, C90 2.08, C113 2.39", "C90": "H92 1.09, H91 1.10, H93 1.10, Si79 2.08", "C113": "H122 1.10, O114 1.30, C112 1.50, Si79 2.39", "O114": "C113 1.30, Si79 1.82"}, "bader_charges_e": {"Si79": 3.27, "C90": -0.62, "C113": 0.84, "O114": -1.36, "sum over the atoms from the gas": -0.31}, "gap_eV": {"r²SCAN+rVV10": 4.35, "HSE06-D3(BJ)": 5.42}, "dipole_e_Å": 0.27}, {"state": "the path's end", "is": "a minimum", "energy_eV": -1.7, "lengths_Å": {"O114–Si79": 1.59, "C113–C90": 1.51, "Si79–C90": 3.45}, "bonded_neighbours_Å": {"Si79": "O114 1.59, O70 1.62, O80 1.64, O68 1.66", "C90": "H92 1.09, H91 1.09, H93 1.09, C113 1.51", "C113": "H122 1.09, O114 1.43, C90 1.51, C112 1.52", "O114": "C113 1.43, Si79 1.59"}, "bader_charges_e": {"Si79": 3.34, "C90": 0.04, "C113": 0.55, "O114": -1.46, "sum over the atoms from the gas": -0.85}, "gap_eV": {"r²SCAN+rVV10": 5.63, "HSE06-D3(BJ)": 6.63}, "dipole_e_Å": -0.16}]}], "rates": {"about": "Rates are by transition-state theory, from each named method's energies on r²SCAN+rVV10's structures, with a value for each temperature. The spread is the range of the methods' logarithms. rev-vdW-DF2 and optB88-vdW are close kin, so their agreement shows little. Gases are ideal, with their translation, rigid rotation, symmetry number and spin. Calculated vibrations are r²SCAN+rVV10's harmonic ones, of the whole molecule and of the surface's light atoms that it engages. A small imaginary one counts as real, and any under 50 cm⁻¹ is raised to that. Estimated vibrations come from a rule of ours, which turns a gas's rigid motions into soft vibrations and is fitted to calculated ones, so their prefactors are only typical ones. On 919 calculated states, most of them outside that fit, it misses the free energy's thermal part by 12% on average (about 13-fold in a rate at 280 °C), and by far more with bulky ligands, so it's shifted to match a like calculated state where there is one. Every site is taken to cover 0.2 nm², to match the calculated one, to ignore its neighbours and to trap each molecule that strikes it while it's empty. Desorption follows from that by detailed balance. “At once” marks a constant over kT/h, about 10¹³ s⁻¹, where this theory fails and no spread is given. A reaction's rate is how fast an unreacted site is converted for good, if that were its only reaction. A product can fall back until its by-product leaves, or until a further step uses it up, which is assumed to take a second. Only the time that a site spends unreacted is counted, so a rate can exceed that step's. The rate includes the wait for a molecule, so it can't exceed the collisions, and methods that all reach that limit may still differ on the barrier. Tunnelling, other conformers and a weakly bound molecule's free gliding are left out, so the spread isn't the whole error. These are single steps on an ideal face, and not rates of growth.", "celsius": [150, 250, 350, 450], "gas_pressure_Pa": 10, "log10_collisions_with_a_site_per_second": [4.5, 4.4, 4.4, 4.4], "the_whole_molecule": {"vibrations": "calculated", "entropy_of_adsorption_J_per_mol_K_at_250_C_and_1_bar": -175, "desorption": {"log10_prefactor_per_second_at_250_C": 17.4, "arrhenius_activation_energy_eV_at_250_C": {"r²SCAN+rVV10": 0.73, "rev-vdW-DF2": 0.69, "optB88-vdW": 0.89, "HSE06-D3(BJ)": 0.79, "ωB97M-V": 0.76}, "log10_rate_constant_per_second": {"r²SCAN+rVV10": [8.7, 10.3, 11.5, 12.2], "rev-vdW-DF2": [9.2, 10.8, 11.8, 12.6], "optB88-vdW": [6.7, 8.8, 10.1, 11.1], "HSE06-D3(BJ)": [8.0, 9.8, 11.0, 11.8], "ωB97M-V": [8.3, 10.1, 11.2, 12.1], "spread": [2.5, 2.0, 1.7, 1.5]}}, "log10_share_of_sites_taken_if_it_did_not_react": {"r²SCAN+rVV10": [-4.2, -5.9, -7.1, -7.9], "rev-vdW-DF2": [-4.7, -6.3, -7.4, -8.2], "optB88-vdW": [-2.2, -4.3, -5.7, -6.7], "HSE06-D3(BJ)": [-3.5, -5.4, -6.6, -7.5], "ωB97M-V": [-3.9, -5.7, -6.8, -7.7], "spread": [2.5, 2.0, 1.7, 1.5]}}, "reactions": [{"equation": "O–H* + butanal → O–(butanal·H)*", "note": "By r²SCAN+rVV10 at 450 °C its product mostly falls back, so its rate rests on the assumed further step, and would be higher if that is quicker.", "vibrations": "calculated", "over_its_transition_state_from_the_bound_molecule": {"log10_prefactor_per_second_at_250_C": 12.2, "arrhenius_activation_energy_eV_at_250_C": {"r²SCAN+rVV10": 1.7, "rev-vdW-DF2": 1.6, "optB88-vdW": 1.62, "HSE06-D3(BJ)": 1.82, "ωB97M-V": 1.84}, "log10_rate_constant_per_second": {"r²SCAN+rVV10": [-8.1, -4.2, -1.5, 0.4], "rev-vdW-DF2": [-6.9, -3.2, -0.8, 1.0], "optB88-vdW": [-7.1, -3.4, -0.9, 0.9], "HSE06-D3(BJ)": [-9.5, -5.3, -2.5, -0.5], "ωB97M-V": [-9.7, -5.5, -2.7, -0.6], "spread": [2.8, 2.3, 1.9, 1.6]}}, "log10_reverse_rate_constant_per_second": {"r²SCAN+rVV10": [-6.0, -2.3, 0.2, 2.0], "rev-vdW-DF2": [-4.2, -0.8, 1.4, 3.1], "optB88-vdW": [-3.6, -0.4, 1.8, 3.4], "HSE06-D3(BJ)": [-7.6, -3.6, -0.9, 1.1], "ωB97M-V": [-7.7, -3.7, -0.9, 1.1], "spread": [4.1, 3.3, 2.7, 2.3]}, "log10_rate_of_first_reaching_its_product_per_site_per_second": {"r²SCAN+rVV10": [-12.2, -10.1, -8.6, -7.5], "rev-vdW-DF2": [-11.6, -9.6, -8.2, -7.2], "optB88-vdW": [-9.3, -7.7, -6.6, -5.8], "HSE06-D3(BJ)": [-13.0, -10.7, -9.1, -8.0], "ωB97M-V": [-13.6, -11.2, -9.5, -8.3], "spread": [4.3, 3.5, 2.9, 2.5]}, "log10_rate_per_site_per_second_if_it_were_the_only_reaction": {"r²SCAN+rVV10": [-12.2, -10.1, -9.0, -9.6], "rev-vdW-DF2": [-11.6, -9.6, -9.6, -10.3], "optB88-vdW": [-9.3, -7.9, -8.5, -9.3], "HSE06-D3(BJ)": [-13.0, -10.7, -9.2, -9.1], "ωB97M-V": [-13.6, -11.2, -9.6, -9.4], "spread": [4.3, 3.3, 1.1, 1.2]}}, {"equation": "butanal → C₄H₈O(CH₃)*, with what it took from the face in brackets", "vibrations": "calculated and estimated", "over_its_transition_state_from_the_bound_molecule": {"log10_prefactor_per_second_at_250_C": 12.2, "log10_rate_constant_per_second": {"r²SCAN+rVV10": [-19.5, -13.4, -9.3, -6.3], "rev-vdW-DF2": [-19.6, -13.5, -9.4, -6.4], "optB88-vdW": [-21.6, -15.2, -10.8, -7.6], "HSE06-D3(BJ)": [-21.7, -15.2, -10.8, -7.6], "ωB97M-V": [-21.6, -15.2, -10.8, -7.6], "spread": [2.2, 1.8, 1.5, 1.3]}}, "log10_rate_per_site_per_second_if_it_were_the_only_reaction": {"r²SCAN+rVV10": [-23.7, -19.4, -16.4, -14.2], "rev-vdW-DF2": [-24.3, -19.8, -16.8, -14.6], "optB88-vdW": [-23.9, -19.5, -16.5, -14.3], "HSE06-D3(BJ)": [-25.2, -20.5, -17.4, -15.1], "ωB97M-V": [-25.5, -20.8, -17.6, -15.3], "spread": [1.8, 1.4, 1.2, 1.1]}}]}, "run_times": ["placing of the adsorbate's starts, by geometry alone: 3 s on 4 vCPUs (Intel Xeon).", "relaxations with a learned potential, and not DFT, 2 runs (122 atoms): 2 to 38 s each on one shared H100.", "anneals by molecular dynamics, and relaxations with a learned potential, and not DFT, 3 runs (122 atoms): 32 to 76 s each on one shared H100.", "search for poses with the learned potential PET-MAD-S 1.6.0 and D3 (122 atoms): 1,701 s on 16 vCPUs (AMD EPYC).", "r²SCAN+rVV10 relaxation, with the learned potential PET-MAD choosing the steps, 11 runs (109 to 122 atoms): 39 to 127 s each on 16 vCPUs (AMD EPYC).", "r²SCAN+rVV10 single point, with a search for lower electronic states, 13 runs (109 to 122 atoms): 47 to 92 s each on 16 vCPUs (AMD EPYC).", "r²SCAN+rVV10 relaxation of a molecule in the DFT code, with the learned potential PET-MAD choosing the steps (13 atoms): 31 s on 8 vCPUs (AMD EPYC).", "r²SCAN+rVV10 single point of a molecule in the DFT code, with a search for lower electronic states (13 atoms): 35 s on 8 vCPUs (AMD EPYC).", "search for the step's paths with the learned potential PET-MAD and D3(BJ) (122 atoms): 2,834 s on 16 vCPUs (Intel Xeon).", "first guesses at the step's saddles with the learned potential PET-MAD and D3(BJ) (122 atoms): 464 s on 16 vCPUs (AMD EPYC).", "searches for saddles and their ends with a learned potential, and not DFT, 3 runs (122 atoms): 45 to 185 s each on one shared H100.", "turning groups about their bonds, with no energies: 3 s on 4 vCPUs (Intel Xeon).", "checks of the proposed structures with the learned potential PET-MAD and D3(BJ) (122 atoms): 111 s on 8 vCPUs (Intel Xeon).", "r²SCAN+rVV10 search for saddles and their ends in the DFT code, with the learned potential PET-MAD choosing the steps, 2 runs (122 atoms): 868 to 1,351 s each on 16 vCPUs (AMD EPYC).", "rev-vdW-DF2 single point of a molecule in the DFT code, with a search for lower electronic states (13 atoms): 27 s on 8 vCPUs (AMD EPYC).", "optB88-vdW single point of a molecule in the DFT code, with a search for lower electronic states (13 atoms): 20 s on 8 vCPUs (AMD EPYC).", "HSE06-D3(BJ) single point of a molecule in the DFT code, with a search for lower electronic states (13 atoms): 37 s on 8 vCPUs (AMD EPYC).", "ωB97M-V single point of a molecule in the DFT code, with a search for lower electronic states (13 atoms): 95 s on 8 vCPUs (AMD EPYC).", "rev-vdW-DF2 single point, with a search for lower electronic states, 2 runs (109 to 122 atoms): 34 to 41 s each on 16 vCPUs (AMD EPYC).", "optB88-vdW single point, with a search for lower electronic states, 2 runs (109 to 122 atoms): 43 to 54 s each on 16 vCPUs (AMD EPYC).", "HSE06-D3(BJ) single point, with a search for lower electronic states, 2 runs (109 to 122 atoms): 15 to 16 s each on one H200.", "ωB97M-V single point, with a search for lower electronic states, 2 runs (109 to 122 atoms): 32 to 35 s each on one H200.", "rev-vdW-DF2 single points on 3 structures in the DFT code, with a search for lower electronic states, 2 runs (122 atoms): 110 to 209 s each on 16 vCPUs (AMD EPYC, Intel Xeon).", "optB88-vdW single points on 3 structures in the DFT code, with a search for lower electronic states, 2 runs (122 atoms): 117 to 175 s each on 16 vCPUs (AMD EPYC).", "HSE06-D3(BJ) single points on 3 structures in the DFT code, with a search for lower electronic states, 2 runs (122 atoms): 39 to 40 s each on one H200.", "ωB97M-V single points on 3 structures in the DFT code, with a search for lower electronic states, 2 runs (122 atoms): 95 to 96 s each on one H200.", "r²SCAN+rVV10 force constants by finite differences in the DFT code, 7 runs (109 to 122 atoms): 55 to 830 s each on 16 vCPUs (AMD EPYC).", "r²SCAN+rVV10 force constants by finite differences in the DFT code (13 atoms): 413 s on 8 vCPUs (AMD EPYC).", "single points of a molecule or a capped cluster in HSE06-D3(BJ), ωB97M-V, r²SCAN+rVV10, in a triple-zeta basis, in the DFT code, 5 runs (6 to 19 atoms): 4 to 9 s each on 8 vCPUs (AMD EPYC).", "CCSD(T) of a molecule or a capped cluster in a triple-zeta basis, with MP2 in a quadruple-zeta one, in the DFT code, 2 runs (6 to 13 atoms): 6 to 59 s each on 8 vCPUs (AMD EPYC).", "CCSD(T) of a molecule or a capped cluster in a triple-zeta basis, with MP2 in a quadruple-zeta one, in the DFT code, 3 runs (19 atoms): 38 to 43 s each on 16 vCPUs (AMD EPYC)."]}